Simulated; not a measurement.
{"formula": "Mn2Pd7Au2", "space_group": "Imm2", "property": "magnetocrystalline anisotropy and orbital moments", "method": {"name": "r²SCAN with spin–orbit coupling, in the projected form, by second variation, summed by tetrahedra, without the spins' canting", "program": "dft", "known_error": "On 20 ferromagnetic metals in our tests, given their measured structures and orders, it had the measured easy direction for 16 and the anisotropy constant within a factor of two for 10, but another order can reverse its sign. r²SCAN has no unique form for spins that can tilt. On 60 random magnets with small cells, in the DFT code but with smearing, older PAW data and coarser k-meshes, the spin–orbit part in its multicollinear form, which we trust less, differed from the projected form's by a median of 21%, and had the other sign for 6."}, "notes": ["These values belong to the calculated collinear order, which may well not be the real one, and another order would have others.", "With so heavy an element, second variation can be a third off a self-consistent result.", "The anisotropy is for 0 K, and includes the dipolar energy. We haven't tested the orbital moments against measurements.", "An element's sites are numbered as they come in the structure.", "The remaining notes are on the crystal's structure and ground state.", "r²SCAN can give a metal moments that are too large, or that the real one lacks, and can choose the wrong order."], "structure": {"cell": {"a": 4.179, "b": 12.03, "c": 6.929}, "sites": [["Mn", "4d", 0, 0.1984, 0], ["Pd", "2a", 0, 0, 0.193], ["Pd", "4d", 0, 0.1534, 0.4943], ["Pd", "4d", 0, 0.3419, 0.7125], ["Pd", "4d", 0, 0.3441, 0.2812], ["Au", "2a", 0, 0, 0.8006], ["Au", "2b", 0, 0.5, 0.9905]], "relaxed_in": "r²SCAN", "starting_structure": "a calculated one from the Alexandria database"}, "values": {"anisotropy_constant_MJ_per_m3": 0.86, "anisotropy_energy_meV_per_magnetic_atom": 0.47, "easy_axis": "b", "hard_axis": "c", "direction_is_clear_of_the_k_point_error": true, "orbital_moments_μB": {"spins along b": {"Mn": 0.02, "Pd2": -0.006, "Pd3": -0.001, "Pd4": 0.0}, "spins along a": {"Mn": 0.017, "Pd2": -0.002, "Pd3": 0.005, "Pd4": 0.005}}}, "ground_state": {"method": "r²SCAN", "program": "dft", "energy_above_hull_meV_per_atom": 87, "magnetic_order": "antiferromagnetic"}, "notes_on_the_results": {"notes": ["In the calculated order, spins are parallel out to 4.18 Å, and opposed in all of the Mn–Mn pairs at 4.23 Å and in all at 4.77 Å. The real crystal's pattern can be another.", "Spin–orbit coupling is added to the collinear state by second variation. In r²SCAN the spin moments within atomic spheres are Mn ±4.11, Pd2 ±0.03, Pd3 ±0.03, Pd4 ±0.03 μB.", "The easiest direction is b. Spins along a cost 0.47 meV per magnetic atom more, and along c, the hardest, 0.65. The barrier between the first two is K = 0.86 MJ/m³, to within about 0.04 from the k-points and how they are summed.", "In meV per magnetic atom, the energy along a less that along b is made of +0.49 from spin–orbit coupling in second variation with smearing, +0.01 from removing the smearing and −0.03 from the dipolar fields between the atoms (without a sample's shape). Half the change in each element's spin–orbit energy is Mn −0.09, Pd +0.31, Au +0.25. That splits what two elements cause together equally between them, and would add up to the first part if second order were exact.", "Orbital moments are means over a site's atoms, projected on orthogonalised (Löwdin) atomic orbitals, in second variation, and positive where parallel to the atom's spin.", "The dipolar part is summed over the spin density of the run without spin–orbit coupling. It leaves out each atom's field on itself, taking an atom to be all the points that lie nearest to it.", "In its projected form, r²SCAN sees the spin density only along the direction that is being tested, so a tilt of the spins away from that direction has no exchange field. Symmetry lets the spins cant when they lie along some of these directions. The projected form leaves out the energy of that canting, which can exceed the whole anisotropy, and reverse its sign.", "The finest k-mesh has 6,561 points. The directions' energies are summed on it by tetrahedra, which have no smearing but converge more slowly with the k-mesh. The density, the spin and orbital moments and the elements' shares have a Gaussian smearing of 0.1 eV. The PAW data and the cutoff, of 528 eV, are the defaults of the DFT code."]}, "run_times": {"this_property": ["r²SCAN single point (11 atoms, 243 k-points, spin-polarised): 72 s on 8 vCPUs (Intel Xeon).", "NumPy and SciPy, dipolar sum over the spin density: 6 s on 8 vCPUs (Intel Xeon).", "r²SCAN single point with force-theorem magnetic anisotropy, continued from the converged state, 2 runs (11 atoms, 243 k-points, spin-polarised): 9.2 min (1,944-point k-mesh for the non-self-consistent bands) and 22 min (6,561-point k-mesh for the non-self-consistent bands) on 8 vCPUs (Intel Xeon).", "Together these used 4.4 vCPU-hours."]}}